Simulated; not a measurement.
{"formula": "Ti2GaC", "space_group": "P6_3/mmc", "property": "vacancy", "of": {"defect": "Ga vacancy", "charge": 0}, "method": {"name": "r²SCAN supercell, relaxed in a fixed cell", "program": "dft", "known_error": "In 25 pure metals the vacancy's energy was 0.3 eV from the measured one on average and up to 1.1 eV off; no alloy or metallic compound was checked, and of magnetic compounds only two oxides, whose O vacancies were 0.3 and 0.9 eV too high."}, "notes": ["It is in a supercell of 96 atoms that repeats every 10.6 Å.", "In the compound the chemical potential of Ga is at most its element's, and wherever it is lower, the vacancy costs less by as much."], "values": {"formation_energy_with_its_atom_put_in_its_element_eV": 2.81, "the_same_with_no_atom_moved_eV": 2.93, "element_as": "α-Ga (space group Cmce)", "change_of_net_moment_muB": 0.0}, "structure": {"cell": {"a": 3.068, "c": 13.356}, "sites": [["Ti", "4f", "1/3", "2/3", 0.5855], ["Ga", "2c", "1/3", "2/3", 0.25], ["C", "2a", 0, 0, 0]], "relaxed_in": "r²SCAN", "starting_structure": "a calculated one from the Materials Project"}, "ground_state": {"method": "r²SCAN", "program": "dft", "energy_above_hull_meV_per_atom": 0, "magnetic_order": "none"}, "notes_on_the_results": {"notes": ["Relaxing moves the nearest atoms: 6 Ti by 0.02 Å outwards on average; 6 Ga by under 0.01 Å on average.", "A learned potential (PET-OMat) gave DFT its first guess. It also pushed the atoms around this vacancy to look for other minima, and the lowest that it reached in that way led DFT to the same energy as another starting structure."]}, "run_times": {"this_property": ["The learned potential PET-OMat, relaxations of a supercell with a vacancy (95 atoms, 1 defect position): 44 s on 16 vCPUs (AMD EPYC).", "r²SCAN relaxation in a fixed cell, 3 runs (18 k-points): from 3.2 min (96 atoms, 4 steps) to 39 min (95 atoms, 11 steps) on 16 vCPUs, summing to 51 min.", "r²SCAN single point, 6 runs (95 atoms): from 71 s (18 k-points) to 15 min (18 k-points, spin-polarised) on 16 vCPUs, summing to 49 min.", "r²SCAN single point, 2 runs (8 atoms): 4 s (216 k-points) and 13 s (2,160 k-points) on 4 vCPUs (Intel Xeon).", "Together these used 27 vCPU-hours.", "Its runs, timed or not, include those on the perfect crystal, but not any shared ones behind its element's energy."]}}